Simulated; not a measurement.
{"material": "amorphous Hf₀.₉Si₀.₁O₂ on Si", "family": "amorphous insulators on silicon, germanium and other cubic channels", "design": {"channel": "Si", "host": "Hf", "guest": "Si", "share": 0.1, "nitrogen": 0}, "what": "one cell of amorphous Hf₀.₉Si₀.₁O₂", "formula": "Hf30O66Si3", "method": "Quenched from the melt with the learned potential PET-MAD, which also gave the vibrations, and relaxed with its cell in r²SCAN (our DFT code). The gap with vibrations is from one snapshot, so its difference from the gap at rest is noisy. A gap is at Γ. It passes over one filled level for every 20 anions, and up to as many empty ones that are spread over fewer than ten atoms. The optical permittivity is from r²SCAN in VASP.", "check_against_measurements": {"summary": "This method failed its check, against internal photoemission from one group on 12 channels and photoemission from seven groups on silicon. Between channels, a change in the insulator's conduction edge over the channel's valence edge was 0.68 eV off (root mean square), where 0.5 was allowed and predicting no change gives 0.70. A change of insulator was 0.69 eV off for electrons, against 0.64, and 0.87 for holes, against 0.92. Without silica, both were about twice as far off as predicting no change. Against internal photoemission, the conduction edges of insulators other than silica lay 0.5 eV too low on silicon, on average, and 0.5 eV too high on germanium. Barriers for holes were 0.7 eV too high on average, and Al₂O₃'s and HfO₂'s on silicon 0.9 to 2.3 eV too high. Nine of the alloy channels weren't compared, SiGe among them. The channel's gap, which the barrier for electrons subtracts, is unchecked, as are the density, the permittivity and the bonds.", "properties": {}}, "caveats": ["By our own rule, a cell is partly crystallised if its cations' strongest Bragg peak is over half a perfect crystal's. Glassy ones have 0.15 to 0.4 of it, and some lie between.", "The hybrid's gaps of these glasses can miss those of real films by about 2 eV either way. Silica's is 9.9 eV against a measured 8.9 (Afanas'ev and Stesmans, 2000)."], "quench_ps": 13.8, "partly_crystallised": false, "density_g_cm3": 7.802, "optical_permittivity_zz": 3.633, "gap_ev": {"r2scan": 4.929, "hse06": 6.031, "dielectric_dependent_pbe0": 7.033, "dielectric_dependent_pbe0_with_vibrations": 6.776}, "cations": {"Hf": {"anions_around": 6.133, "median_bond_angstrom": 2.09}, "Si": {"anions_around": 4.0, "median_bond_angstrom": 1.627}}, "largest_force_left_ev_angstrom": 0.046, "structure_from_learned_potential": {"lattice_angstrom": [[11.139, 0.0, 0.0], [0.0, 11.139, 0.0], [0.0, 0.0, 11.139]], "sites_fractional": [["O", 0.7815, 0.9527, 0.2506], ["Hf", 0.1952, 0.0774, 0.8879], ["Hf", 0.1586, 0.1368, 0.182], ["O", 0.4902, 0.6724, 0.3545], ["O", 0.1086, 0.3414, 0.4555], ["O", 0.7911, 0.2147, 0.7337], ["O", 0.8877, 0.4226, 0.3193], ["Hf", 0.3431, 0.1294, 0.4494], ["O", 0.5313, 0.3684, 0.6115], ["O", 0.463, 0.5208, 0.7484], ["Hf", 0.246, 0.4615, 0.4701], ["O", 0.8224, 0.3045, 0.1238], ["O", 0.6123, 0.6058, 0.1348], ["O", 0.2887, 0.7729, 0.2733], ["O", 0.2266, 0.3487, 0.7547], ["Hf", 0.1975, 0.9485, 0.6335], ["O", 0.4874, 0.7752, 0.5707], ["O", 0.8257, 0.8796, 0.8046], ["Hf", 0.9676, 0.2665, 0.3728], ["O", 0.7845, 0.3739, 0.5807], ["O", 0.2659, 0.5724, 0.8699], ["Hf", 0.1362, 0.2474, 0.622], ["O", 0.6263, 0.1244, 0.2458], ["O", 0.8791, 0.9835, 0.4536], ["Hf", 0.9552, 0.4274, 0.1217], ["O", 0.1126, 0.1044, 0.7304], ["O", 0.177, 0.0955, 0.5174], ["O", 0.0628, 0.6591, 0.7847], ["Hf", 0.4073, 0.3297, 0.7624], ["O", 0.779, 0.2207, 0.3896], ["Hf", 0.3444, 0.7478, 0.4496], ["Si", 0.5126, 0.5155, 0.6098], ["O", 0.3356, 0.1857, 0.8545], ["O", 0.188, 0.6301, 0.4202], ["O", 0.559, 0.9216, 0.7662], ["O", 0.9249, 0.5938, 0.5231], ["O", 0.238, 0.7726, 0.6017], ["Hf", 0.6757, 0.8346, 0.8797], ["O", 0.9437, 0.7754, 0.2019], ["O", 0.5093, 0.1663, 0.0192], ["O", 0.6351, 0.5742, 0.556], ["Hf", 0.8527, 0.9221, 0.6357], ["Hf", 0.1153, 0.4848, 0.8052], ["O", 0.3482, 0.9416, 0.4783], ["O", 0.5292, 0.352, 0.1564], ["Hf", 0.631, 0.9767, 0.1349], ["Hf", 0.6903, 0.2948, 0.2384], ["O", 0.3293, 0.9982, 0.9895], ["Hf", 0.1896, 0.739, 0.8933], ["Si", 0.4481, 0.2919, 0.0487], ["O", 0.0067, 0.1126, 0.2874], ["Hf", 0.7757, 0.6883, 0.162], ["O", 0.5948, 0.9129, 0.4182], ["O", 0.3194, 0.4482, 0.3013], ["Hf", 0.7909, 0.5094, 0.4504], ["O", 0.6366, 0.4369, 0.341], ["O", 0.0893, 0.5435, 0.2066], ["O", 0.1808, 0.9024, 0.8209], ["O", 0.9935, 0.3585, 0.728], ["O", 0.3637, 0.0121, 0.6981], ["Hf", 0.4483, 0.5943, 0.9283], ["Hf", 0.5017, 0.5277, 0.2429], ["O", 0.5971, 0.6755, 0.8816], ["Hf", 0.647, 0.2234, 0.6212], ["O", 0.7009, 0.0432, 0.5933], ["Hf", 0.6322, 0.7415, 0.4597], ["O", 0.4566, 0.387, 0.9318], ["Hf", 0.2292, 0.4415, 0.1409], ["Hf", 0.1139, 0.7145, 0.2504], ["O", 0.7512, 0.6608, 0.3449], ["Hf", 0.3173, 0.8632, 0.1149], ["Hf", 0.0702, 0.6871, 0.5705], ["Hf", 0.5103, 0.9542, 0.5952], ["O", 0.5222, 0.1314, 0.5017], ["O", 0.0866, 0.4375, 0.9902], ["O", 0.0558, 0.8093, 0.4007], ["O", 0.375, 0.5433, 0.0978], ["Hf", 0.9648, 0.9311, 0.301], ["O", 0.7543, 0.7947, 0.5788], ["O", 0.148, 0.952, 0.1966], ["Hf", 0.4726, 0.0566, 0.8722], ["O", 0.1513, 0.5233, 0.6199], ["O", 0.3072, 0.1453, 0.2842], ["O", 0.0874, 0.3115, 0.2123], ["O", 0.3964, 0.5496, 0.5276], ["Hf", 0.7158, 0.0455, 0.398], ["O", 0.0973, 0.1348, 0.0152], ["O", 0.1606, 0.7511, 0.0667], ["O", 0.4826, 0.8976, 0.1692], ["O", 0.3113, 0.288, 0.5521], ["O", 0.5381, 0.1913, 0.7572], ["O", 0.368, 0.7591, 0.963], ["O", 0.8616, 0.5661, 0.0754], ["Si", 0.8828, 0.2958, 0.6592], ["O", 0.6241, 0.994, 0.959], ["O", 0.9564, 0.216, 0.558], ["O", 0.7201, 0.8235, 0.061], ["O", 0.3054, 0.2855, 0.0877], ["O", 0.0249, 0.866, 0.6271]]}, "structure_after_r2scan": {"lattice_angstrom": [[10.863, -0.255, 0.115], [-0.255, 11.593, -0.028], [0.115, -0.028, 10.983]], "sites_fractional": [["O", 0.7992, 0.9693, 0.2417], ["Hf", 0.1867, 0.0675, 0.8918], ["Hf", 0.163, 0.1508, 0.1842], ["O", 0.4789, 0.6675, 0.3571], ["O", 0.1249, 0.3326, 0.4656], ["O", 0.7827, 0.2289, 0.7322], ["O", 0.8903, 0.417, 0.321], ["Hf", 0.3475, 0.1207, 0.4526], ["O", 0.5516, 0.3639, 0.6091], ["O", 0.4771, 0.5094, 0.7521], ["Hf", 0.2389, 0.4757, 0.4703], ["O", 0.8079, 0.3082, 0.1239], ["O", 0.603, 0.6028, 0.123], ["O", 0.2818, 0.7713, 0.2609], ["O", 0.2331, 0.3596, 0.7485], ["Hf", 0.1903, 0.9447, 0.6331], ["O", 0.4789, 0.7779, 0.5657], ["O", 0.8258, 0.8956, 0.8121], ["Hf", 0.9703, 0.2698, 0.3809], ["O", 0.8133, 0.3858, 0.5738], ["O", 0.2718, 0.5806, 0.8643], ["Hf", 0.1445, 0.2339, 0.6309], ["O", 0.6296, 0.1197, 0.2441], ["O", 0.8865, 0.9795, 0.4547], ["Hf", 0.9459, 0.4289, 0.1259], ["O", 0.1034, 0.0926, 0.7341], ["O", 0.1738, 0.0852, 0.5185], ["O", 0.0612, 0.6541, 0.7876], ["Hf", 0.411, 0.3193, 0.7558], ["O", 0.7688, 0.2218, 0.4051], ["Hf", 0.3366, 0.764, 0.4381], ["Si", 0.523, 0.5019, 0.6118], ["O", 0.3245, 0.1806, 0.8458], ["O", 0.1877, 0.6339, 0.422], ["O", 0.5543, 0.9248, 0.7681], ["O", 0.9247, 0.6131, 0.5], ["O", 0.2352, 0.7768, 0.5998], ["Hf", 0.669, 0.8438, 0.881], ["O", 0.9379, 0.7784, 0.2087], ["O", 0.5058, 0.1774, 0.0093], ["O", 0.641, 0.5748, 0.5556], ["Hf", 0.8496, 0.9237, 0.6365], ["Hf", 0.1208, 0.4854, 0.8053], ["O", 0.3511, 0.9406, 0.4662], ["O", 0.523, 0.351, 0.1598], ["Hf", 0.6383, 0.9741, 0.1381], ["Hf", 0.6775, 0.2898, 0.2439], ["O", 0.3299, 0.998, 0.9822], ["Hf", 0.1927, 0.7397, 0.8927], ["Si", 0.4441, 0.2944, 0.046], ["O", 0.012, 0.1212, 0.3], ["Hf", 0.7699, 0.6875, 0.1553], ["O", 0.6093, 0.9038, 0.4129], ["O", 0.3152, 0.4515, 0.3007], ["Hf", 0.7912, 0.5108, 0.4445], ["O", 0.6342, 0.4368, 0.3408], ["O", 0.0871, 0.5411, 0.2096], ["O", 0.1759, 0.8968, 0.822], ["O", 0.0017, 0.3519, 0.7392], ["O", 0.363, 0.008, 0.6888], ["Hf", 0.453, 0.5925, 0.929], ["Hf", 0.497, 0.5247, 0.2468], ["O", 0.5989, 0.6845, 0.8742], ["Hf", 0.6531, 0.2198, 0.6059], ["O", 0.7055, 0.0405, 0.5951], ["Hf", 0.6297, 0.7373, 0.4621], ["O", 0.4522, 0.3857, 0.9308], ["Hf", 0.2231, 0.4394, 0.1387], ["Hf", 0.1032, 0.7091, 0.249], ["O", 0.7408, 0.6573, 0.3366], ["Hf", 0.3149, 0.8704, 0.1119], ["Hf", 0.067, 0.6867, 0.5845], ["Hf", 0.5146, 0.9502, 0.5928], ["O", 0.5335, 0.1179, 0.4911], ["O", 0.0854, 0.4385, 0.9923], ["O", 0.0743, 0.821, 0.3945], ["O", 0.3722, 0.54, 0.0966], ["Hf", 0.9813, 0.9364, 0.299], ["O", 0.7412, 0.7979, 0.5915], ["O", 0.1552, 0.9692, 0.1946], ["Hf", 0.4742, 0.0631, 0.8689], ["O", 0.1389, 0.5277, 0.6201], ["O", 0.3119, 0.1601, 0.2904], ["O", 0.0821, 0.3151, 0.2149], ["O", 0.402, 0.5167, 0.5321], ["Hf", 0.7247, 0.0436, 0.3955], ["O", 0.0927, 0.1328, 0.0198], ["O", 0.1473, 0.7574, 0.0647], ["O", 0.4776, 0.907, 0.1777], ["O", 0.3291, 0.2536, 0.5772], ["O", 0.5366, 0.1851, 0.744], ["O", 0.3702, 0.7595, 0.9686], ["O", 0.8612, 0.5653, 0.0815], ["Si", 0.8892, 0.3014, 0.6616], ["O", 0.6207, 0.999, 0.9643], ["O", 0.9586, 0.2136, 0.5651], ["O", 0.713, 0.8239, 0.0642], ["O", 0.2971, 0.2852, 0.0894], ["O", 0.017, 0.8559, 0.6311]]}, "run_times": ["r²SCAN and HSE06 on the channel's crystal in our DFT code (8 atoms): 26 s on 16 vCPUs (Intel Xeon).", "melt, quench and vibrations of the glass with PET-MAD, 6 runs (99 atoms): 1,576 to 2,757 s each on 4 vCPUs (AMD EPYC).", "r²SCAN relaxation of the glass in our DFT code, 6 runs (99 atoms): 158 to 299 s each on 16 vCPUs (AMD EPYC, Intel Xeon).", "levels of the glass in our DFT code, once with HSE06 and twice with dielectric-dependent PBE0, 6 runs (99 atoms): 419 to 753 s each on 16 vCPUs (AMD EPYC, Intel Xeon).", "melt and quench of the insulator on the channel with PET-MAD, 10 runs (218 atoms): 436 to 1,356 s each on 16 vCPUs (AMD EPYC, Intel Xeon).", "r²SCAN relaxation of the stack in our DFT code, 10 runs (218 atoms): 200 to 692 s each on 16 vCPUs (AMD EPYC, Intel Xeon)."]}